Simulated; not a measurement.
{"formula": "Y2NiF8", "space_group": "C2/m", "property": "lattice thermal conductivity", "of": {"temperature_K": 300}, "method": {"name": "harmonic phonons by finite displacements in r²SCAN+U", "program": "Our DFT code for the forces and phonopy 4.13 for the interpolation, with our own scripts for the force constants and sums", "known_error": "In our tests of r²SCAN, 11 of 136 crystals with a measured structure had an imaginary mode, and in 7 crystals whose lowest mode was at 20i to 73i cm⁻¹, VASP's lay within 9 cm⁻¹ of it."}, "notes": ["Wavevectors q are in the reciprocal axes of the conventional cell.", "The remaining notes are on the crystal's structure and ground state.", "In our tests on five chlorides and bromides, the gap in r²SCAN with a U was up to 1.5 eV too narrow. We have tested no fluoride, whose gap may be several eV too narrow.", "r²SCAN+U can choose the wrong magnetic order, or give one to a crystal that really has none."], "caution": "Some of these results are doubtful; see the notes after them.", "structure": {"cell": {"a": 9.441, "b": 7.047, "c": 4.543, "beta": 108.94}, "sites": [["Y", "4i", 0.3243, 0, 0.6192], ["Ni", "2a", 0, 0, 0], ["F", "4i", 0.1325, 0, 0.7566], ["F", "4i", 0.4197, 0, 0.2002], ["F", "8j", 0.1462, 0.1923, 0.2644]], "relaxed_in": "r²SCAN+U (U = 2.4 eV on Ni)", "starting_structure": "a calculated one from the Alexandria database"}, "values": {"conductivity_W_per_m_K": null}, "ground_state": {"method": "r²SCAN+U", "program": "our DFT code", "energy_above_hull_meV_per_atom": 49, "magnetic_order": "antiferromagnetic", "kind_of_order_is_decided_in_this_method": false}, "notes_on_the_results": {"notes": ["No conductivity was calculated, since the Boltzmann equation needs every phonon to be real.", "There are imaginary modes at 1 of the 6 wavevectors that were calculated. The lowest calculated mode is 57i cm⁻¹ at q = (0, 0, 1/2). It has 99% of its kinetic energy on F. F moves furthest. So the crystal would distort at 0 K, unless zero-point motion prevents it. Heat can make such a structure stable, which harmonic phonons can't show.", "The remaining notes are on the crystal's structure and ground state.", "The magnetic order is undecided, since the lowest states are too close to rank with confidence.", "The gap depends on the order: in r²SCAN+U and on the same k-points, another state, with a net moment of 2.0 μB per formula unit, has a gap that is 0.06 eV narrower."]}, "run_times": {"this_property": ["Our DFT code, r²SCAN+U single point (22 atoms, 32 k-points, spin-polarised): 29 s on 4 vCPUs (AMD EPYC).", "Our DFT code, r²SCAN+U single point, 91 runs (spin-polarised): from 10 s (22 atoms, 32 k-points) to 33 s (44 atoms, 16 k-points) on 16 vCPUs (AMD EPYC), summing to 34 min.", "Our DFT code, PBEsol+U single point (22 atoms, 32 k-points, spin-polarised): 14 s on 4 vCPUs (AMD EPYC).", "Our DFT code, PBEsol+U single point (22 atoms, 128 k-points, spin-polarised): 12 s on 16 vCPUs (AMD EPYC).", "Our DFT code, PBEsol+U relaxation (22 atoms, 32 k-points, spin-polarised, 5 steps): 11 s on 16 vCPUs (AMD EPYC).", "Our DFT code, PBEsol+U single point with band energies, 3 runs (22 atoms, 128 k-points, spin-polarised): from 14 s (bands at 20 k-points) to 23 s (bands at 100 k-points) on 16 vCPUs (AMD EPYC), summing to 57 s.", "Our DFT code, PBEsol+U DFPT permittivity and Born charges with their ground state (22 atoms, 32 k-points, further k-points of its own for the field's response, spin-polarised): 33 s on 16 vCPUs (AMD EPYC).", "phonopy, phonon spectrum and thermal properties from given force constants (11 atoms): 4 s on 4 vCPUs (AMD EPYC).", "phonopy, phonon density of states from given force constants (11 atoms): 2 s on 4 vCPUs (AMD EPYC).", "Together these used 9.5 vCPU-hours."]}}